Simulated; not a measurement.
{"formula": "Sr8RhCu2", "space_group": "C2/m", "property": "Bader charges", "method": {"name": "r²SCAN+rVV10, with Bader's analysis of the density", "program": "our DFT code", "known_error": "In our tests on over 100 crystals, our DFT code's and VASP's mean charges of an element differed by 0.01 e in the median, and by about 0.3 e at most, in perchlorates, where our DFT code's match a calculation with all the electrons."}, "notes": ["Sites are numbered by element in the order of the structure's list, and are given only where an element's atoms differ by 0.05 e or more.", "A Bader charge is not an oxidation state: in a salt it's usually smaller, and in an alloy it also counts how the atoms share the space.", "Our own script averages the atoms' charges, and gives any maximum of the density on a bond between two like atoms of a non-metal or metalloid to those atoms.", "The remaining notes are on the crystal's structure and ground state.", "r²SCAN+rVV10 can give a metal moments that are too large, or that the real one lacks, and can choose the wrong order."], "caution": "Some of these results are doubtful; see the notes after them.", "values": {"mean_charges_e": null}, "structure": {"cell": {"a": 14.258, "b": 8.083, "c": 8.006, "beta": 89.95}, "sites": [["Sr", "4i", 0.1963, 0, 0.8838], ["Sr", "4i", 0.2858, 0, 0.3959], ["Sr", "8j", 0.0396, 0.2467, 0.2493], ["Rh", "2a", 0, 0, 0], ["Cu", "4i", 0.0812, 0, 0.5445]], "relaxed_in": "r²SCAN+rVV10", "starting_structure": "a calculated one from the Alexandria database"}, "ground_state": {"method": "r²SCAN+rVV10", "program": "our DFT code", "energy_above_hull_meV_per_atom": 85, "magnetic_order": "ferromagnetic", "kind_of_order_is_decided_in_this_method": false}, "notes_on_the_results": {"notes": ["A run for this analysis departs from the ground state's: a moment differs by 0.65 μB. So one of the two isn't converged, or they are in different states. For that reason its figures, which follow, don't count as the crystal's values.", "Bader charges, in e, as each element's mean: Sr +0.72, Rh −2.57 and Cu −1.60.", "Where an element's atoms differ, their charges by site are: Sr1 +0.86, Sr2 +0.47 and Sr3 +0.78.", "The atoms' regions have mean volumes, in Å³, of: Sr 40.1, Rh 54.6 and Cu 43.1.", "The remaining notes are on the crystal's structure and ground state.", "The magnetic order is undecided, since no order with opposed spins was tried."]}, "run_times": {"this_property": ["Our DFT code, r²SCAN+rVV10 single point with Bader charges, 2 runs (11 atoms, 200 k-points, spin-polarised): 3.4 to 4.7 min each on 16 vCPUs (AMD EPYC)."]}}